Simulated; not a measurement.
{"material": "amorphous Ca₀.₉Sc₀.₁O₁.₀₅ on 4H-SiC", "family": "amorphous insulators on GaN and silicon carbide", "design": {"channel": "4H-SiC", "host": "Ca", "guest": "Sc", "share": 0.1, "nitrogen": 0}, "what": "one periodic stack of amorphous Ca₀.₉Sc₀.₁O₁.₀₅ and 4H-SiC(0001), with two interfaces", "formula": "Ca50Sc6C120H24O71Si120", "method": "Quenched from the melt with the learned potential PET-MAD, and partly relaxed in r²SCAN with the channel's inner planes held. The barriers use this stack's line-up, HSE06 edges for the channel, and dielectric-dependent PBE0 edges for the vibrating glass. The channel is two mirrored halves, whose backs are capped with hydrogen and face each other across a gap.", "check_against_measurements": {"summary": "Barriers for holes were compared with 18 photoemission values from three groups, mostly of simple oxides on GaN. A change of insulator within one group's values was 0.63 eV off, against 1.03 eV for predicting no change, but among the metal oxides alone it was hardly better than predicting no change. Barriers for electrons failed the same check (1.6 eV off, no better than no change), and oxynitrides, the interface's own dipole and the other properties are unchecked.", "properties": {"barrier for holes": {"bar": "missed, with an error in a change of 0.63 eV, where 0.5 was allowed and predicting no change gives 1.03", "least_change_taken_as_resolved": "0.65 eV"}}, "failed": {"barrier for electrons": "an error in a change of 1.63 eV, against a bar of 0.50 and 1.60 for predicting no change"}}, "known_limit": "Against 12 measured cases on GaN and SiC, ten of this method's conduction edges were within about 0.8 eV, as often high as low. MgO's was about 3 eV too low, and that of an oxide of Al and Ti 1.5 eV too high. So a change in the barrier for electrons between insulators was no better than predicting none.", "caveats": ["By our own rule, a cell is partly crystallised if its cations' strongest Bragg peak is over half a perfect crystal's. Glassy ones have 0.15 to 0.4 of it, and some lie between.", "The hybrid's gaps of these glasses can miss those of real films by about 2 eV either way. Silica's is 9.9 eV against a measured 8.9 (Afanas'ev and Stesmans, 2000), and MgO's barriers on GaN are 2.3 eV for holes and 0.1 for electrons, against a measured 1.2 and 2.8 (Supardan and colleagues, 2019)."], "quench_ps": 13.8, "partly_crystallised": false, "strongest_bragg_peak_of_the_cations": 0.495, "barriers_ev": {"electrons": null, "holes": null}, "r2scan_gap_at_one_k_point_ev": 0.018, "largest_force_left_ev_angstrom": 1.079, "structure_from_learned_potential": {"lattice_angstrom": [[9.228, 5.328, 0.0], [-9.228, 5.328, 0.0], [0.0, 0.0, 59.018]], "sites_fractional": [["Si", 0.0021, 0.5019, 0.4646], ["Si", 0.1678, 0.8297, 0.4647], ["Si", 0.0095, 0.005, 0.4653], ["Si", 0.1636, 0.3364, 0.4643], ["Si", 0.3426, 0.6679, 0.4651], ["Si", 0.3354, 0.1684, 0.4644], ["Si", 0.4975, 0.4938, 0.465], ["Si", 0.6693, 0.8366, 0.4645], ["Si", 0.5001, 0.0023, 0.4647], ["Si", 0.6747, 0.3406, 0.4647], ["Si", 0.8356, 0.6723, 0.4652], ["Si", 0.8328, 0.1658, 0.465], ["C", 0.1717, 0.6654, 0.4539], ["C", 0.3333, 0.9999, 0.4538], ["C", 0.1703, 0.172, 0.4537], ["C", 0.3339, 0.4988, 0.4536], ["C", 0.5038, 0.8377, 0.4537], ["C", 0.5039, 0.3327, 0.4535], ["C", 0.6651, 0.6665, 0.4544], ["C", 0.8382, 0.0021, 0.4543], ["C", 0.6685, 0.1687, 0.4541], ["C", 0.8383, 0.5066, 0.4537], ["C", 0.0034, 0.8358, 0.4538], ["C", 0.9966, 0.3326, 0.4536], ["Si", 0.1675, 0.6663, 0.422], ["Si", 0.3332, 0.9998, 0.4219], ["Si", 0.1672, 0.1676, 0.4219], ["Si", 0.3333, 0.4997, 0.4219], ["Si", 0.5004, 0.834, 0.4219], ["Si", 0.5007, 0.3333, 0.4219], ["Si", 0.6662, 0.6664, 0.4222], ["Si", 0.8344, 0.0005, 0.4221], ["Si", 0.667, 0.167, 0.422], ["Si", 0.8343, 0.5015, 0.4219], ["Si", 0.0004, 0.8337, 0.422], ["Si", 0.999, 0.333, 0.4218], ["C", 0.1667, 0.5, 0.4111], ["C", 0.3333, 0.8333, 0.4111], ["C", 0.1667, 1.0, 0.4111], ["C", 0.3333, 0.3333, 0.4111], ["C", 0.5, 0.6667, 0.4111], ["C", 0.5, 0.1667, 0.4111], ["C", 0.6667, 0.5, 0.4111], ["C", 0.8333, 0.8333, 0.4111], ["C", 0.6667, 1.0, 0.4111], ["C", 0.8333, 0.3333, 0.4111], ["C", 0.0, 0.6667, 0.4111], ["C", 0.0, 0.1667, 0.4111], ["Si", 0.1667, 0.5, 0.379], ["Si", 0.3333, 0.8333, 0.379], ["Si", 0.1667, 1.0, 0.379], ["Si", 0.3333, 0.3333, 0.379], ["Si", 0.5, 0.6667, 0.379], ["Si", 0.5, 0.1667, 0.379], ["Si", 0.6667, 0.5, 0.379], ["Si", 0.8333, 0.8333, 0.379], ["Si", 0.6667, 1.0, 0.379], ["Si", 0.8333, 0.3333, 0.379], ["Si", 0.0, 0.6667, 0.379], ["Si", 0.0, 0.1667, 0.379], ["C", 0.1667, 0.6667, 0.3683], ["C", 0.3333, 0.0, 0.3683], ["C", 0.1667, 0.1667, 0.3683], ["C", 0.3333, 0.5, 0.3683], ["C", 0.5, 0.8333, 0.3683], ["C", 0.5, 0.3333, 0.3683], ["C", 0.6667, 0.6667, 0.3683], ["C", 0.8333, 0.0, 0.3683], ["C", 0.6667, 0.1667, 0.3683], ["C", 0.8333, 0.5, 0.3683], ["C", 0.0, 0.8333, 0.3683], ["C", 0.0, 0.3333, 0.3683], ["Si", 0.1667, 0.6667, 0.3363], ["Si", 0.3333, 0.0, 0.3363], ["Si", 0.1667, 0.1667, 0.3363], ["Si", 0.3333, 0.5, 0.3363], ["Si", 0.5, 0.8333, 0.3363], ["Si", 0.5, 0.3333, 0.3363], ["Si", 0.6667, 0.6667, 0.3363], ["Si", 0.8333, 0.0, 0.3363], ["Si", 0.6667, 0.1667, 0.3363], ["Si", 0.8333, 0.5, 0.3363], ["Si", 0.0, 0.8333, 0.3363], ["Si", 0.0, 0.3333, 0.3363], ["C", 1.0, 0.5, 0.3258], ["C", 0.1667, 0.8333, 0.3258], ["C", 0.0, 0.0, 0.3258], ["C", 0.1667, 0.3333, 0.3258], ["C", 0.3333, 0.6667, 0.3258], ["C", 0.3333, 0.1667, 0.3258], ["C", 0.5, 0.5, 0.3258], ["C", 0.6667, 0.8333, 0.3258], ["C", 0.5, 1.0, 0.3258], ["C", 0.6667, 0.3333, 0.3258], ["C", 0.8333, 0.6667, 0.3258], ["C", 0.8333, 0.1667, 0.3258], ["Si", 1.0, 0.5, 0.2937], ["Si", 0.1667, 0.8333, 0.2937], ["Si", 0.0, 0.0, 0.2937], ["Si", 0.1667, 0.3333, 0.2937], ["Si", 0.3333, 0.6667, 0.2937], ["Si", 0.3333, 0.1667, 0.2937], ["Si", 0.5, 0.5, 0.2937], ["Si", 0.6667, 0.8333, 0.2937], ["Si", 0.5, 1.0, 0.2937], ["Si", 0.6667, 0.3333, 0.2937], ["Si", 0.8333, 0.6667, 0.2937], ["Si", 0.8333, 0.1667, 0.2937], ["C", 0.1667, 0.6667, 0.283], ["C", 0.3333, 0.0, 0.283], ["C", 0.1667, 0.1667, 0.283], ["C", 0.3333, 0.5, 0.283], ["C", 0.5, 0.8333, 0.283], ["C", 0.5, 0.3333, 0.283], ["C", 0.6667, 0.6667, 0.283], ["C", 0.8333, 0.0, 0.283], ["C", 0.6667, 0.1667, 0.283], ["C", 0.8333, 0.5, 0.283], ["C", 0.0, 0.8333, 0.283], ["C", 0.0, 0.3333, 0.283], ["H", 0.1667, 0.6667, 0.2649], ["H", 0.3333, 0.0, 0.2649], ["H", 0.1667, 0.1667, 0.2649], ["H", 0.3333, 0.5, 0.2649], ["H", 0.5, 0.8333, 0.2649], ["H", 0.5, 0.3333, 0.2649], ["H", 0.6667, 0.6667, 0.2649], ["H", 0.8333, 0.0, 0.2649], ["H", 0.6667, 0.1667, 0.2649], ["H", 0.8333, 0.5, 0.2649], ["H", 0.0, 0.8333, 0.2649], ["H", 0.0, 0.3333, 0.2649], ["Si", 0.9983, 0.5001, 0.0082], ["Si", 0.1654, 0.8337, 0.9991], ["Si", 0.0004, 0.9989, 0.9979], ["Si", 0.171, 0.3348, 0.9998], ["Si", 0.3297, 0.6617, 0.9987], ["Si", 0.3366, 0.1668, 1.0], ["Si", 0.4989, 0.4995, 0.9985], ["Si", 0.6686, 0.8324, 0.9982], ["Si", 0.5018, 0.9974, 0.0006], ["Si", 0.6643, 0.3275, 0.9994], ["Si", 0.8337, 0.6661, 0.9978], ["Si", 0.8339, 0.1683, 0.9988], ["C", 0.1664, 0.6681, 0.0109], ["C", 0.3328, 0.9975, 0.0108], ["C", 0.1672, 0.1658, 0.0102], ["C", 0.3338, 0.5001, 0.0108], ["C", 0.4983, 0.8284, 0.0103], ["C", 0.5013, 0.3334, 0.0106], ["C", 0.6684, 0.6657, 0.0098], ["C", 0.8351, 0.0016, 0.0096], ["C", 0.6676, 0.1652, 0.011], ["C", 0.8301, 0.4985, 0.0107], ["C", 0.999, 0.8318, 0.0099], ["C", 0.0021, 0.3339, 0.0112], ["Si", 0.1682, 0.6685, 0.0433], ["Si", 0.333, 0.9998, 0.0424], ["Si", 0.1669, 0.1663, 0.0421], ["Si", 0.3345, 0.5004, 0.0423], ["Si", 0.5002, 0.8319, 0.0421], ["Si", 0.4999, 0.3332, 0.0423], ["Si", 0.6672, 0.667, 0.0417], ["Si", 0.8333, 0.9998, 0.0417], ["Si", 0.6664, 0.1658, 0.0425], ["Si", 0.8312, 0.5, 0.0432], ["Si", 0.9994, 0.8337, 0.0419], ["Si", 0.0003, 0.332, 0.0433], ["C", 0.1667, 0.5, 0.0532], ["C", 0.3333, 0.8333, 0.0532], ["C", 0.1667, 1.0, 0.0532], ["C", 0.3333, 0.3333, 0.0532], ["C", 0.5, 0.6667, 0.0532], ["C", 0.5, 0.1667, 0.0532], ["C", 0.6667, 0.5, 0.0532], ["C", 0.8333, 0.8333, 0.0532], ["C", 0.6667, 1.0, 0.0532], ["C", 0.8333, 0.3333, 0.0532], ["C", 0.0, 0.6667, 0.0532], ["C", 0.0, 0.1667, 0.0532], ["Si", 0.1667, 0.5, 0.0853], ["Si", 0.3333, 0.8333, 0.0853], ["Si", 0.1667, 1.0, 0.0853], ["Si", 0.3333, 0.3333, 0.0853], ["Si", 0.5, 0.6667, 0.0853], ["Si", 0.5, 0.1667, 0.0853], ["Si", 0.6667, 0.5, 0.0853], ["Si", 0.8333, 0.8333, 0.0853], ["Si", 0.6667, 1.0, 0.0853], ["Si", 0.8333, 0.3333, 0.0853], ["Si", 0.0, 0.6667, 0.0853], ["Si", 0.0, 0.1667, 0.0853], ["C", 0.1667, 0.6667, 0.096], ["C", 0.3333, 0.0, 0.096], ["C", 0.1667, 0.1667, 0.096], ["C", 0.3333, 0.5, 0.096], ["C", 0.5, 0.8333, 0.096], ["C", 0.5, 0.3333, 0.096], ["C", 0.6667, 0.6667, 0.096], ["C", 0.8333, 0.0, 0.096], ["C", 0.6667, 0.1667, 0.096], ["C", 0.8333, 0.5, 0.096], ["C", 0.0, 0.8333, 0.096], ["C", 0.0, 0.3333, 0.096], ["Si", 0.1667, 0.6667, 0.128], ["Si", 0.3333, 0.0, 0.128], ["Si", 0.1667, 0.1667, 0.128], ["Si", 0.3333, 0.5, 0.128], ["Si", 0.5, 0.8333, 0.128], ["Si", 0.5, 0.3333, 0.128], ["Si", 0.6667, 0.6667, 0.128], ["Si", 0.8333, 0.0, 0.128], ["Si", 0.6667, 0.1667, 0.128], ["Si", 0.8333, 0.5, 0.128], ["Si", 0.0, 0.8333, 0.128], ["Si", 0.0, 0.3333, 0.128], ["C", 1.0, 0.5, 0.1386], ["C", 0.1667, 0.8333, 0.1386], ["C", 0.0, 0.0, 0.1386], ["C", 0.1667, 0.3333, 0.1386], ["C", 0.3333, 0.6667, 0.1386], ["C", 0.3333, 0.1667, 0.1386], ["C", 0.5, 0.5, 0.1386], ["C", 0.6667, 0.8333, 0.1386], ["C", 0.5, 1.0, 0.1386], ["C", 0.6667, 0.3333, 0.1386], ["C", 0.8333, 0.6667, 0.1386], ["C", 0.8333, 0.1667, 0.1386], ["Si", 1.0, 0.5, 0.1707], ["Si", 0.1667, 0.8333, 0.1707], ["Si", 0.0, 0.0, 0.1707], ["Si", 0.1667, 0.3333, 0.1707], ["Si", 0.3333, 0.6667, 0.1707], ["Si", 0.3333, 0.1667, 0.1707], ["Si", 0.5, 0.5, 0.1707], ["Si", 0.6667, 0.8333, 0.1707], ["Si", 0.5, 1.0, 0.1707], ["Si", 0.6667, 0.3333, 0.1707], ["Si", 0.8333, 0.6667, 0.1707], ["Si", 0.8333, 0.1667, 0.1707], ["C", 0.1667, 0.6667, 0.1813], ["C", 0.3333, 0.0, 0.1813], ["C", 0.1667, 0.1667, 0.1813], ["C", 0.3333, 0.5, 0.1813], ["C", 0.5, 0.8333, 0.1813], ["C", 0.5, 0.3333, 0.1813], ["C", 0.6667, 0.6667, 0.1813], ["C", 0.8333, 0.0, 0.1813], ["C", 0.6667, 0.1667, 0.1813], ["C", 0.8333, 0.5, 0.1813], ["C", 0.0, 0.8333, 0.1813], ["C", 0.0, 0.3333, 0.1813], ["H", 0.1667, 0.6667, 0.1995], ["H", 0.3333, 0.0, 0.1995], ["H", 0.1667, 0.1667, 0.1995], ["H", 0.3333, 0.5, 0.1995], ["H", 0.5, 0.8333, 0.1995], ["H", 0.5, 0.3333, 0.1995], ["H", 0.6667, 0.6667, 0.1995], ["H", 0.8333, 0.0, 0.1995], ["H", 0.6667, 0.1667, 0.1995], ["H", 0.8333, 0.5, 0.1995], ["H", 0.0, 0.8333, 0.1995], ["H", 0.0, 0.3333, 0.1995], ["O", 0.1681, 0.8164, 0.492], ["O", 0.6811, 0.8791, 0.5385], ["O", 0.2157, 0.0228, 0.9307], ["O", 0.9513, 0.4818, 0.7759], ["O", 0.7967, 0.7728, 0.6315], ["Ca", 0.5833, 0.6349, 0.655], ["Ca", 0.1472, 0.784, 0.6946], ["Ca", 0.3746, 0.9711, 0.7425], ["O", 0.349, 0.1905, 0.5409], ["Sc", 0.3373, 0.9953, 0.9542], ["O", 0.1141, 0.0668, 0.6293], ["O", 0.6056, 0.3178, 0.9198], ["Ca", 0.2516, 0.3243, 0.6544], ["Ca", 0.8057, 0.2932, 0.7527], ["O", 0.9091, 0.3548, 0.9286], ["Ca", 0.8612, 0.867, 0.5145], ["O", 0.6246, 0.1013, 0.7352], ["Ca", 0.8965, 0.3148, 0.6491], ["O", 0.0209, 0.546, 0.6756], ["O", 0.9125, 0.2978, 0.5876], ["O", 0.1623, 0.3375, 0.9727], ["O", 0.4669, 0.0901, 0.6304], ["Sc", 0.986, 0.3267, 0.5131], ["Ca", 0.9961, 0.8157, 0.944], ["O", 0.1243, 0.7644, 0.6292], ["O", 0.5541, 0.3008, 0.5866], ["O", 0.2403, 0.3101, 0.5864], ["O", 0.3409, 0.161, 0.9724], ["O", 0.6772, 0.5696, 0.5394], ["O", 0.3346, 0.5426, 0.6758], ["Ca", 0.6852, 0.5291, 0.6065], ["Ca", 0.8032, 0.4353, 0.695], ["Ca", 0.7494, 0.1003, 0.703], ["Ca", 0.1357, 0.4251, 0.5618], ["O", 0.9193, 0.6833, 0.5898], ["Ca", 0.5434, 0.647, 0.5156], ["Ca", 0.3515, 0.8657, 0.6068], ["O", 0.3443, 0.8452, 0.6739], ["Ca", 0.4553, 0.7514, 0.6939], ["O", 0.1423, 0.3393, 0.492], ["O", 0.5902, 0.6734, 0.5891], ["Ca", 0.5231, 0.2082, 0.513], ["O", 0.851, 0.2012, 0.9722], ["Ca", 0.6405, 0.4735, 0.9499], ["Ca", 0.0177, 0.1955, 0.6084], ["Sc", 0.6504, 0.0006, 0.5128], ["Ca", 0.4789, 0.4202, 0.5604], ["O", 0.5042, 0.0108, 0.4927], ["Ca", 0.4564, 0.7585, 0.5608], ["O", 0.5038, 0.9986, 0.9733], ["O", 0.0525, 0.898, 0.6756], ["Ca", 0.9061, 0.6505, 0.6512], ["Ca", 0.1272, 0.0984, 0.5614], ["O", 0.7165, 0.2261, 0.6758], ["Ca", 0.5648, 0.307, 0.655], ["O", 0.0143, 0.8756, 0.5428], ["Ca", 0.1757, 0.1785, 0.9512], ["Ca", 0.4539, 0.0782, 0.561], ["O", 0.3002, 0.982, 0.8734], ["Ca", 0.8011, 0.1035, 0.5612], ["Sc", 0.1686, 0.0825, 0.6937], ["O", 0.2396, 0.6451, 0.5866], ["O", 0.3021, 0.6518, 0.9718], ["O", 0.7023, 0.5292, 0.6724], ["Ca", 0.034, 0.4285, 0.9582], ["O", 0.585, 0.968, 0.5876], ["O", 0.009, 0.9946, 0.9707], ["Ca", 0.7934, 0.7571, 0.5633], ["Ca", 0.8297, 0.4509, 0.9059], ["O", 0.6921, 0.3549, 0.492], ["Ca", 0.1133, 0.7562, 0.5623], ["O", 0.2245, 0.9821, 0.7172], ["O", 0.8335, 0.6837, 0.4926], ["O", 0.224, 0.7947, 0.7693], ["O", 0.2146, 0.969, 0.588], ["Ca", 0.9003, 0.9751, 0.6567], ["Ca", 0.691, 0.1866, 0.9448], ["O", 0.0221, 0.4979, 0.5362], ["O", 0.4877, 0.7695, 0.6295], ["Ca", 0.8339, 0.5289, 0.517], ["Sc", 0.6805, 0.8648, 0.6086], ["Ca", 0.1114, 0.4185, 0.6957], ["O", 0.6502, 0.137, 0.5368], ["O", 0.3226, 0.8558, 0.5433], ["O", 0.8395, 0.6523, 0.9705], ["O", 0.3681, 0.6701, 0.4921], ["O", 0.826, 0.1599, 0.4936], ["Ca", 0.105, 0.5907, 0.7492], ["Ca", 0.3565, 0.5343, 0.607], ["Ca", 0.2911, 0.3232, 0.5148], ["O", 0.4812, 0.47, 0.4922], ["O", 0.1268, 0.4165, 0.6325], ["O", 0.4631, 0.4273, 0.6319], ["O", 0.6742, 0.8495, 0.4924], ["Ca", 0.2495, 0.9807, 0.6501], ["O", 0.4907, 0.4939, 0.9716], ["Ca", 0.6832, 0.2072, 0.605], ["O", 0.95, 0.6918, 0.9085], ["Ca", 0.3482, 0.2023, 0.6074], ["Ca", 0.4098, 0.1025, 0.9057], ["O", 0.3292, 0.1861, 0.6727], ["Ca", 0.2117, 0.6736, 0.5143], ["Ca", 0.4899, 0.8073, 0.9513], ["O", 0.6727, 0.8964, 0.6804], ["O", 0.0259, 0.2188, 0.5392], ["O", 0.7926, 0.0752, 0.6317], ["Ca", 0.3113, 0.9413, 0.8391], ["O", 0.0497, 0.1898, 0.6849], ["O", 0.8992, 0.9646, 0.5892], ["Ca", 0.2342, 0.6422, 0.6507], ["O", 0.0014, 0.4965, 0.4923], ["O", 0.03, 0.0135, 0.4926], ["Ca", 0.1943, 0.9795, 0.5154], ["O", 0.6677, 0.8331, 0.9713], ["Ca", 0.5757, 0.9866, 0.6532], ["Ca", 0.0732, 0.6777, 0.7978], ["Sc", 0.0198, 0.8775, 0.6074], ["O", 0.9451, 0.3998, 0.7231], ["O", 0.7991, 0.4258, 0.6287], ["O", 0.1692, 0.8305, 0.9714], ["O", 0.3335, 0.1667, 0.492], ["O", 0.4681, 0.9812, 0.9303], ["O", 0.673, 0.3303, 0.9723], ["Ca", 0.0806, 0.7983, 0.8773], ["O", 0.3597, 0.5293, 0.542], ["Ca", 0.0077, 0.5301, 0.6043], ["O", 0.1084, 0.7574, 0.8365]]}, "structure_after_r2scan": {"lattice_angstrom": [[9.228, 5.328, 0.0], [-9.228, 5.328, 0.0], [0.0, 0.0, 59.018]], "sites_fractional": [["Si", 0.0, 0.501, 0.4645], ["Si", 0.1662, 0.8297, 0.4646], ["Si", 0.0067, 0.0035, 0.4652], ["Si", 0.1617, 0.3353, 0.4642], ["Si", 0.34, 0.6672, 0.4651], ["Si", 0.333, 0.1673, 0.4643], ["Si", 0.4963, 0.4937, 0.465], ["Si", 0.6671, 0.8357, 0.4644], ["Si", 0.4984, 0.0014, 0.4645], ["Si", 0.6724, 0.3391, 0.4645], ["Si", 0.8338, 0.6709, 0.465], ["Si", 0.8311, 0.1652, 0.4648], ["C", 0.1693, 0.6646, 0.454], ["C", 0.3314, 0.9989, 0.4539], ["C", 0.1678, 0.1704, 0.4537], ["C", 0.3317, 0.4979, 0.4537], ["C", 0.5012, 0.836, 0.4537], ["C", 0.5014, 0.3315, 0.4536], ["C", 0.6632, 0.6654, 0.4544], ["C", 0.836, 0.0008, 0.4543], ["C", 0.6664, 0.1673, 0.454], ["C", 0.8357, 0.5048, 0.4536], ["C", 0.0011, 0.8343, 0.4538], ["C", 0.995, 0.3318, 0.4535], ["Si", 0.1675, 0.6665, 0.4221], ["Si", 0.3333, 1.0, 0.4219], ["Si", 0.1671, 0.1677, 0.4219], ["Si", 0.3333, 0.4998, 0.4219], ["Si", 0.5003, 0.834, 0.4219], ["Si", 0.5006, 0.3333, 0.4219], ["Si", 0.6661, 0.6665, 0.4222], ["Si", 0.8344, 0.0006, 0.4221], ["Si", 0.6669, 0.1671, 0.422], ["Si", 0.8342, 0.5015, 0.4219], ["Si", 0.0005, 0.8338, 0.422], ["Si", 0.999, 0.3331, 0.4218], ["C", 0.1667, 0.5, 0.4111], ["C", 0.3333, 0.8333, 0.4111], ["C", 0.1667, 1.0, 0.4111], ["C", 0.3333, 0.3333, 0.4111], ["C", 0.5, 0.6667, 0.4111], ["C", 0.5, 0.1667, 0.4111], ["C", 0.6667, 0.5, 0.4111], ["C", 0.8333, 0.8333, 0.4111], ["C", 0.6667, 1.0, 0.4111], ["C", 0.8333, 0.3333, 0.4111], ["C", 0.0, 0.6667, 0.4111], ["C", 0.0, 0.1667, 0.4111], ["Si", 0.1667, 0.5, 0.379], ["Si", 0.3333, 0.8333, 0.379], ["Si", 0.1667, 1.0, 0.379], ["Si", 0.3333, 0.3333, 0.379], ["Si", 0.5, 0.6667, 0.379], ["Si", 0.5, 0.1667, 0.379], ["Si", 0.6667, 0.5, 0.379], ["Si", 0.8333, 0.8333, 0.379], ["Si", 0.6667, 1.0, 0.379], ["Si", 0.8333, 0.3333, 0.379], ["Si", 0.0, 0.6667, 0.379], ["Si", 0.0, 0.1667, 0.379], ["C", 0.1667, 0.6667, 0.3683], ["C", 0.3333, 0.0, 0.3683], ["C", 0.1667, 0.1667, 0.3683], ["C", 0.3333, 0.5, 0.3683], ["C", 0.5, 0.8333, 0.3683], ["C", 0.5, 0.3333, 0.3683], ["C", 0.6667, 0.6667, 0.3683], ["C", 0.8333, 0.0, 0.3683], ["C", 0.6667, 0.1667, 0.3683], ["C", 0.8333, 0.5, 0.3683], ["C", 0.0, 0.8333, 0.3683], ["C", 0.0, 0.3333, 0.3683], ["Si", 0.1667, 0.6667, 0.3363], ["Si", 0.3333, 0.0, 0.3363], ["Si", 0.1667, 0.1667, 0.3363], ["Si", 0.3333, 0.5, 0.3363], ["Si", 0.5, 0.8333, 0.3363], ["Si", 0.5, 0.3333, 0.3363], ["Si", 0.6667, 0.6667, 0.3363], ["Si", 0.8333, 0.0, 0.3363], ["Si", 0.6667, 0.1667, 0.3363], ["Si", 0.8333, 0.5, 0.3363], ["Si", 0.0, 0.8333, 0.3363], ["Si", 0.0, 0.3333, 0.3363], ["C", 1.0, 0.5, 0.3258], ["C", 0.1667, 0.8333, 0.3258], ["C", 0.0, 0.0, 0.3258], ["C", 0.1667, 0.3333, 0.3258], ["C", 0.3333, 0.6667, 0.3258], ["C", 0.3333, 0.1667, 0.3258], ["C", 0.5, 0.5, 0.3258], ["C", 0.6667, 0.8333, 0.3258], ["C", 0.5, 1.0, 0.3258], ["C", 0.6667, 0.3333, 0.3258], ["C", 0.8333, 0.6667, 0.3258], ["C", 0.8333, 0.1667, 0.3258], ["Si", 1.0, 0.5, 0.2937], ["Si", 0.1667, 0.8333, 0.2937], ["Si", 0.0, 0.0, 0.2937], ["Si", 0.1667, 0.3333, 0.2937], ["Si", 0.3333, 0.6667, 0.2937], ["Si", 0.3333, 0.1667, 0.2937], ["Si", 0.5, 0.5, 0.2937], ["Si", 0.6667, 0.8333, 0.2937], ["Si", 0.5, 1.0, 0.2937], ["Si", 0.6667, 0.3333, 0.2937], ["Si", 0.8333, 0.6667, 0.2937], ["Si", 0.8333, 0.1667, 0.2937], ["C", 0.1667, 0.6667, 0.283], ["C", 0.3333, 0.0, 0.283], ["C", 0.1667, 0.1667, 0.283], ["C", 0.3333, 0.5, 0.283], ["C", 0.5, 0.8333, 0.283], ["C", 0.5, 0.3333, 0.283], ["C", 0.6667, 0.6667, 0.283], ["C", 0.8333, 0.0, 0.283], ["C", 0.6667, 0.1667, 0.283], ["C", 0.8333, 0.5, 0.283], ["C", 0.0, 0.8333, 0.283], ["C", 0.0, 0.3333, 0.283], ["H", 0.1667, 0.6667, 0.2649], ["H", 0.3333, 0.0, 0.2649], ["H", 0.1667, 0.1667, 0.2649], ["H", 0.3333, 0.5, 0.2649], ["H", 0.5, 0.8333, 0.2649], ["H", 0.5, 0.3333, 0.2649], ["H", 0.6667, 0.6667, 0.2649], ["H", 0.8333, 0.0, 0.2649], ["H", 0.6667, 0.1667, 0.2649], ["H", 0.8333, 0.5, 0.2649], ["H", 0.0, 0.8333, 0.2649], ["H", 0.0, 0.3333, 0.2649], ["Si", 0.9977, 0.4997, 0.0081], ["Si", 0.1636, 0.8322, 0.9995], ["Si", 0.9992, 0.9991, 0.9985], ["Si", 0.1705, 0.3337, 0.9996], ["Si", 0.328, 0.6604, 0.9988], ["Si", 0.3355, 0.1652, 0.9994], ["Si", 0.4973, 0.4992, 0.9984], ["Si", 0.6686, 0.8321, 0.9982], ["Si", 0.5002, 0.9968, 0.0004], ["Si", 0.6645, 0.3275, 0.9994], ["Si", 0.8302, 0.6634, 0.9991], ["Si", 0.8328, 0.1665, 0.9989], ["C", 0.1657, 0.6675, 0.011], ["C", 0.3318, 0.997, 0.0105], ["C", 0.1672, 0.1651, 0.01], ["C", 0.3325, 0.4989, 0.0106], ["C", 0.4977, 0.8282, 0.0099], ["C", 0.4999, 0.3321, 0.0101], ["C", 0.6657, 0.6646, 0.01], ["C", 0.8339, 0.0004, 0.0098], ["C", 0.6661, 0.1637, 0.0108], ["C", 0.8292, 0.4968, 0.0111], ["C", 0.9974, 0.831, 0.01], ["C", 0.0012, 0.3329, 0.0108], ["Si", 0.1679, 0.6681, 0.0434], ["Si", 0.3329, 0.9999, 0.0424], ["Si", 0.1674, 0.1665, 0.0421], ["Si", 0.3343, 0.5002, 0.0423], ["Si", 0.5002, 0.8319, 0.042], ["Si", 0.4997, 0.333, 0.0421], ["Si", 0.6665, 0.6669, 0.0419], ["Si", 0.833, 0.9996, 0.0419], ["Si", 0.6661, 0.1655, 0.0424], ["Si", 0.8314, 0.4996, 0.0434], ["Si", 0.9993, 0.8337, 0.0421], ["Si", 0.0003, 0.3323, 0.0433], ["C", 0.1667, 0.5, 0.0532], ["C", 0.3333, 0.8333, 0.0532], ["C", 0.1667, 1.0, 0.0532], ["C", 0.3333, 0.3333, 0.0532], ["C", 0.5, 0.6667, 0.0532], ["C", 0.5, 0.1667, 0.0532], ["C", 0.6667, 0.5, 0.0532], ["C", 0.8333, 0.8333, 0.0532], ["C", 0.6667, 1.0, 0.0532], ["C", 0.8333, 0.3333, 0.0532], ["C", 0.0, 0.6667, 0.0532], ["C", 0.0, 0.1667, 0.0532], ["Si", 0.1667, 0.5, 0.0853], ["Si", 0.3333, 0.8333, 0.0853], ["Si", 0.1667, 1.0, 0.0853], ["Si", 0.3333, 0.3333, 0.0853], ["Si", 0.5, 0.6667, 0.0853], ["Si", 0.5, 0.1667, 0.0853], ["Si", 0.6667, 0.5, 0.0853], ["Si", 0.8333, 0.8333, 0.0853], ["Si", 0.6667, 1.0, 0.0853], ["Si", 0.8333, 0.3333, 0.0853], ["Si", 0.0, 0.6667, 0.0853], ["Si", 0.0, 0.1667, 0.0853], ["C", 0.1667, 0.6667, 0.096], ["C", 0.3333, 0.0, 0.096], ["C", 0.1667, 0.1667, 0.096], ["C", 0.3333, 0.5, 0.096], ["C", 0.5, 0.8333, 0.096], ["C", 0.5, 0.3333, 0.096], ["C", 0.6667, 0.6667, 0.096], ["C", 0.8333, 0.0, 0.096], ["C", 0.6667, 0.1667, 0.096], ["C", 0.8333, 0.5, 0.096], ["C", 0.0, 0.8333, 0.096], ["C", 0.0, 0.3333, 0.096], ["Si", 0.1667, 0.6667, 0.128], ["Si", 0.3333, 0.0, 0.128], ["Si", 0.1667, 0.1667, 0.128], ["Si", 0.3333, 0.5, 0.128], ["Si", 0.5, 0.8333, 0.128], ["Si", 0.5, 0.3333, 0.128], ["Si", 0.6667, 0.6667, 0.128], ["Si", 0.8333, 0.0, 0.128], ["Si", 0.6667, 0.1667, 0.128], ["Si", 0.8333, 0.5, 0.128], ["Si", 0.0, 0.8333, 0.128], ["Si", 0.0, 0.3333, 0.128], ["C", 1.0, 0.5, 0.1386], ["C", 0.1667, 0.8333, 0.1386], ["C", 0.0, 0.0, 0.1386], ["C", 0.1667, 0.3333, 0.1386], ["C", 0.3333, 0.6667, 0.1386], ["C", 0.3333, 0.1667, 0.1386], ["C", 0.5, 0.5, 0.1386], ["C", 0.6667, 0.8333, 0.1386], ["C", 0.5, 1.0, 0.1386], ["C", 0.6667, 0.3333, 0.1386], ["C", 0.8333, 0.6667, 0.1386], ["C", 0.8333, 0.1667, 0.1386], ["Si", 1.0, 0.5, 0.1707], ["Si", 0.1667, 0.8333, 0.1707], ["Si", 0.0, 0.0, 0.1707], ["Si", 0.1667, 0.3333, 0.1707], ["Si", 0.3333, 0.6667, 0.1707], ["Si", 0.3333, 0.1667, 0.1707], ["Si", 0.5, 0.5, 0.1707], ["Si", 0.6667, 0.8333, 0.1707], ["Si", 0.5, 1.0, 0.1707], ["Si", 0.6667, 0.3333, 0.1707], ["Si", 0.8333, 0.6667, 0.1707], ["Si", 0.8333, 0.1667, 0.1707], ["C", 0.1667, 0.6667, 0.1813], ["C", 0.3333, 0.0, 0.1813], ["C", 0.1667, 0.1667, 0.1813], ["C", 0.3333, 0.5, 0.1813], ["C", 0.5, 0.8333, 0.1813], ["C", 0.5, 0.3333, 0.1813], ["C", 0.6667, 0.6667, 0.1813], ["C", 0.8333, 0.0, 0.1813], ["C", 0.6667, 0.1667, 0.1813], ["C", 0.8333, 0.5, 0.1813], ["C", 0.0, 0.8333, 0.1813], ["C", 0.0, 0.3333, 0.1813], ["H", 0.1667, 0.6667, 0.1995], ["H", 0.3333, 0.0, 0.1995], ["H", 0.1667, 0.1667, 0.1995], ["H", 0.3333, 0.5, 0.1995], ["H", 0.5, 0.8333, 0.1995], ["H", 0.5, 0.3333, 0.1995], ["H", 0.6667, 0.6667, 0.1995], ["H", 0.8333, 0.0, 0.1995], ["H", 0.6667, 0.1667, 0.1995], ["H", 0.8333, 0.5, 0.1995], ["H", 0.0, 0.8333, 0.1995], ["H", 0.0, 0.3333, 0.1995], ["O", 0.166, 0.8178, 0.4919], ["O", 0.672, 0.8751, 0.5386], ["O", 0.2028, 0.007, 0.9276], ["O", 0.9331, 0.4701, 0.7729], ["O", 0.7778, 0.7661, 0.6317], ["Ca", 0.566, 0.6314, 0.6557], ["Ca", 0.1277, 0.7822, 0.6953], ["Ca", 0.3556, 0.9697, 0.741], ["O", 0.3384, 0.1871, 0.541], ["Sc", 0.33, 0.9863, 0.9537], ["O", 0.0967, 0.0625, 0.6294], ["O", 0.605, 0.3185, 0.9199], ["Ca", 0.2348, 0.3215, 0.6542], ["Ca", 0.783, 0.2799, 0.7521], ["O", 0.9084, 0.351, 0.9286], ["Ca", 0.8535, 0.8608, 0.5141], ["O", 0.6055, 0.0894, 0.7336], ["Ca", 0.8792, 0.3095, 0.6492], ["O", 0.0029, 0.5415, 0.6759], ["O", 0.8971, 0.2934, 0.5879], ["O", 0.1615, 0.3336, 0.9723], ["O", 0.4489, 0.0847, 0.6306], ["Sc", 0.9821, 0.3257, 0.5127], ["Ca", 0.9775, 0.8113, 0.9488], ["O", 0.1076, 0.7591, 0.6294], ["O", 0.5389, 0.2969, 0.5871], ["O", 0.2248, 0.3055, 0.5867], ["O", 0.3367, 0.1544, 0.9715], ["O", 0.666, 0.5663, 0.5393], ["O", 0.3184, 0.5396, 0.676], ["Ca", 0.6696, 0.5262, 0.607], ["Ca", 0.7851, 0.4271, 0.695], ["Ca", 0.7392, 0.0959, 0.7023], ["Ca", 0.1235, 0.4221, 0.5619], ["O", 0.9033, 0.679, 0.59], ["Ca", 0.5328, 0.6467, 0.5155], ["Ca", 0.3344, 0.8602, 0.6068], ["O", 0.3244, 0.8395, 0.6745], ["Ca", 0.4378, 0.7482, 0.6945], ["O", 0.1392, 0.3366, 0.4919], ["O", 0.5741, 0.6689, 0.5891], ["Ca", 0.5175, 0.2053, 0.5128], ["O", 0.8488, 0.195, 0.9721], ["Ca", 0.6399, 0.4744, 0.9506], ["Ca", 0.0017, 0.1912, 0.6085], ["Sc", 0.6488, 0.0013, 0.5124], ["Ca", 0.4677, 0.4176, 0.5605], ["O", 0.5021, 0.0096, 0.4926], ["Ca", 0.4443, 0.7551, 0.5609], ["O", 0.4982, 0.9961, 0.9727], ["O", 0.0336, 0.893, 0.6754], ["Ca", 0.8891, 0.6459, 0.6515], ["Ca", 0.115, 0.0949, 0.5613], ["O", 0.6985, 0.2195, 0.6755], ["Ca", 0.5457, 0.3013, 0.6553], ["O", 0.0034, 0.8719, 0.5429], ["Ca", 0.1736, 0.1757, 0.9512], ["Ca", 0.4427, 0.0742, 0.5609], ["O", 0.2941, 0.9851, 0.8752], ["Ca", 0.7887, 0.1001, 0.5613], ["Sc", 0.1464, 0.0789, 0.6932], ["O", 0.2236, 0.6393, 0.5869], ["O", 0.2998, 0.6509, 0.9718], ["O", 0.6849, 0.5226, 0.6727], ["Ca", 0.0287, 0.4214, 0.9591], ["O", 0.5696, 0.9632, 0.5877], ["O", 0.0077, 0.9977, 0.971], ["Ca", 0.7797, 0.7543, 0.5633], ["Ca", 0.828, 0.4543, 0.9079], ["O", 0.6872, 0.3509, 0.4919], ["Ca", 0.0981, 0.7504, 0.5623], ["O", 0.2025, 0.983, 0.7168], ["O", 0.8315, 0.6808, 0.4924], ["O", 0.2091, 0.779, 0.7621], ["O", 0.1972, 0.9643, 0.5883], ["Ca", 0.8821, 0.9698, 0.6562], ["Ca", 0.6895, 0.1827, 0.9462], ["O", 0.0144, 0.4976, 0.5363], ["O", 0.4693, 0.7651, 0.6294], ["Ca", 0.8253, 0.5248, 0.517], ["Sc", 0.6632, 0.8605, 0.6087], ["Ca", 0.0939, 0.4127, 0.6951], ["O", 0.64, 0.1323, 0.5367], ["O", 0.3104, 0.8518, 0.5439], ["O", 0.8296, 0.6443, 0.9718], ["O", 0.3607, 0.6674, 0.4922], ["O", 0.8232, 0.1598, 0.4934], ["Ca", 0.0976, 0.5611, 0.7479], ["Ca", 0.3405, 0.5306, 0.6072], ["Ca", 0.2894, 0.323, 0.5143], ["O", 0.4797, 0.471, 0.4922], ["O", 0.1098, 0.4125, 0.6326], ["O", 0.4465, 0.4233, 0.6322], ["O", 0.6697, 0.848, 0.4922], ["Ca", 0.2309, 0.9754, 0.6502], ["O", 0.4879, 0.4943, 0.9713], ["Ca", 0.6675, 0.2028, 0.6052], ["O", 0.9244, 0.6882, 0.9147], ["Ca", 0.3321, 0.1977, 0.6075], ["Ca", 0.4247, 0.1109, 0.9058], ["O", 0.3085, 0.1813, 0.6724], ["Ca", 0.2037, 0.6725, 0.5142], ["Ca", 0.4886, 0.8036, 0.9522], ["O", 0.6538, 0.8884, 0.6799], ["O", 0.013, 0.2149, 0.5393], ["O", 0.7742, 0.0702, 0.6315], ["Ca", 0.3001, 0.93, 0.8415], ["O", 0.026, 0.1831, 0.684], ["O", 0.8832, 0.9599, 0.5894], ["Ca", 0.2166, 0.6389, 0.6511], ["O", 0.9978, 0.4948, 0.4922], ["O", 0.0232, 0.0098, 0.4926], ["Ca", 0.1852, 0.9783, 0.5152], ["O", 0.6705, 0.8335, 0.971], ["Ca", 0.5573, 0.981, 0.6533], ["Ca", 0.0596, 0.6879, 0.7924], ["Sc", 0.004, 0.8733, 0.6073], ["O", 0.9245, 0.3796, 0.7222], ["O", 0.783, 0.4215, 0.6288], ["O", 0.1646, 0.8286, 0.9715], ["O", 0.3292, 0.165, 0.4919], ["O", 0.4616, 0.9736, 0.9296], ["O", 0.6746, 0.3302, 0.9722], ["Ca", 0.0964, 0.8536, 0.8947], ["O", 0.3489, 0.5267, 0.542], ["Ca", 0.9914, 0.5248, 0.6045], ["O", 0.1218, 0.7768, 0.8255]]}, "definitions": "The barrier for holes is the channel's valence edge less the insulator's, and that for electrons is the insulator's conduction edge less the channel's. By our own rule, the glass's valence edge passes over one filled level for every 20 anions, which in oxides usually puts it 0.2 to 0.7 eV under the highest, and with nitrogen can put it further. Its conduction edge passes over up to as many empty levels that are spread over fewer than ten atoms.", "notes_on_the_results": {"why_null": "Most of this design's stacks have no gap, so charge can cross their interfaces and pin the line-up. The mean barriers are left null, as are those of each stack with no gap."}, "run_times": ["r²SCAN and HSE06 on the channel's crystal (8 atoms): 8 s on 16 vCPUs (Intel Xeon).", "melt, quench and vibrations of the glass with PET-MAD, 6 runs (115 atoms): 2,684 to 2,909 s each on 4 vCPUs (AMD EPYC).", "r²SCAN relaxation of the glass in the DFT code, 6 runs (115 atoms): 146 to 559 s each on 16 vCPUs (AMD EPYC, Intel Xeon).", "levels of the glass in the DFT code, once with HSE06 and twice with dielectric-dependent PBE0, 6 runs (115 atoms): 338 to 557 s each on 16 vCPUs (AMD EPYC, Intel Xeon).", "melt and quench of the insulator on the channel with PET-MAD, 10 runs (295 atoms): 693 to 1,524 s each on 16 vCPUs (AMD EPYC, Intel Xeon).", "r²SCAN relaxation of the stack in the DFT code, 10 runs (391 atoms): 559 to 1,238 s each on 16 vCPUs (AMD EPYC, Intel Xeon)."]}